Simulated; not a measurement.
{"formula": "ScIn2F5", "space_group": "C2/c", "property": "phonon spectrum", "method": {"name": "harmonic phonons by finite displacements in r²SCAN", "program": "Our DFT code for the forces and phonopy 4.13 for the interpolation, with our own scripts for the force constants and sums", "known_error": "In our tests of r²SCAN, 11 of 136 crystals with a measured structure had an imaginary mode, and in 7 crystals whose lowest mode was at 20i to 73i cm⁻¹, VASP's lay within 9 cm⁻¹ of it."}, "notes": ["The LO–TO splitting is from Born charges and ε∞ found by perturbation theory in our DFT code with r²SCAN.", "The optical frequencies at Γ are without the shift of the longitudinal modes.", "The zone's boundary is listed only where a wave doubles the cell.", "A negative frequency is an imaginary one.", "Wavevectors q are in the reciprocal axes of the conventional cell.", "The remaining notes are on the crystal's structure and ground state.", "The gap of a halide in r²SCAN is typically 25 to 35% too narrow, by our tests."], "caution": "Some of these results are doubtful; see the notes after them.", "values": {"has_imaginary_modes": true, "most_imaginary_frequency_cm-1": -23, "most_imaginary_at": "q = (1/3, 1/3, −1/3)", "highest_frequency_cm-1": 552, "optical_frequencies_at_gamma_cm-1": [26, 27, 39, 42, 47, 50, 67, 68, 72, 73, 74, 77, 83, 87, 91, 102, 112, 133, 137, 142, 145, 168, 178, 181, 182, 182, 200, 211, 214, 223, 228, 257, 258, 278, 356, 358, 363, 392, 405, 411, 415, 443, 451, 480, 537], "highest_longitudinal_frequency_at_gamma_cm-1": 552, "frequencies_at_zone_boundary_cm-1": {"q = (1/2, 1/2, 1/2)": [-7, 18, 33, 36, 43, 43, 47, 50, 58, 61, 64, 69, 74, 74, 86, 88, 90, 94, 123, 130, 135, 136, 142, 147, 161, 180, 187, 190, 196, 203, 224, 224, 241, 246, 256, 261, 274, 277, 360, 364, 396, 399, 420, 424, 461, 466, 526, 528], "q = (1, 0, 1/2)": [-6, -6, 33, 33, 38, 38, 51, 51, 68, 68, 69, 69, 73, 73, 86, 86, 96, 96, 126, 126, 131, 131, 150, 150, 160, 160, 193, 193, 206, 206, 221, 221, 245, 245, 254, 254, 297, 297, 359, 359, 401, 401, 425, 425, 464, 464, 527, 527], "q = (1/2, 1/2, 0)": [18, 20, 32, 35, 41, 41, 46, 48, 52, 58, 63, 68, 69, 80, 83, 85, 92, 98, 108, 110, 131, 136, 139, 154, 172, 178, 180, 184, 186, 195, 215, 218, 219, 239, 250, 261, 265, 356, 365, 368, 399, 405, 413, 425, 451, 483, 488, 537], "q = (1, 0, 0)": [24, 24, 35, 37, 41, 45, 52, 54, 55, 56, 65, 71, 75, 84, 86, 87, 87, 97, 112, 116, 119, 126, 135, 149, 168, 173, 183, 186, 193, 202, 219, 224, 231, 234, 236, 244, 281, 352, 366, 386, 390, 405, 414, 424, 447, 483, 537, 548], "q = (0, 0, 1/2)": [29, 29, 34, 34, 40, 40, 53, 53, 57, 57, 69, 69, 74, 74, 84, 84, 88, 88, 114, 114, 133, 133, 154, 154, 181, 181, 195, 195, 208, 208, 216, 216, 235, 235, 253, 253, 299, 299, 356, 356, 397, 397, 426, 426, 474, 474, 535, 535]}, "dispersion_cm-1": {"(ζ, 0, 0)": {"ζ = 0": [0, 0, 0, 26, 27, 40, 42, 47, 50, 67, 68, 72, 74, 77, 83, 85, 88, 91, 112, 122, 133, 138, 142, 145, 176, 178, 181, 182, 192, 200, 211, 214, 227, 228, 257, 259, 278, 356, 358, 363, 392, 405, 411, 436, 443, 480, 537, 550], "ζ = 5/12*": [-13, 22, 30, 31, 33, 43, 44, 45, 51, 58, 66, 67, 77, 81, 86, 87, 88, 91, 113, 119, 127, 133, 137, 162, 164, 177, 180, 184, 186, 210, 210, 214, 225, 233, 248, 254, 281, 354, 360, 371, 392, 405, 412, 432, 444, 483, 538, 549], "ζ = 1/2": [13, 24, 28, 34, 38, 42, 45, 48, 51, 59, 64, 67, 78, 82, 86, 88, 90, 91, 113, 118, 125, 131, 137, 163, 165, 175, 176, 185, 187, 211, 212, 217, 226, 234, 245, 253, 281, 354, 362, 374, 391, 405, 413, 430, 445, 482, 537, 549], "ζ = 1": [24, 24, 35, 37, 41, 45, 52, 54, 55, 56, 65, 71, 75, 84, 86, 87, 87, 97, 112, 116, 119, 126, 135, 149, 168, 173, 183, 186, 193, 202, 219, 224, 231, 234, 236, 244, 281, 352, 366, 386, 390, 405, 414, 424, 447, 483, 537, 548]}, "(0, ζ, 0)": {"ζ = 0": [0, 0, 0, 26, 27, 39, 42, 48, 50, 67, 70, 72, 73, 77, 81, 87, 91, 102, 107, 112, 134, 137, 142, 154, 168, 178, 182, 182, 200, 210, 211, 219, 223, 228, 257, 258, 278, 356, 358, 363, 392, 405, 415, 422, 451, 480, 521, 537], "ζ = 1/2": [-15, 25, 34, 34, 38, 42, 45, 50, 55, 58, 63, 69, 71, 79, 84, 89, 89, 98, 107, 110, 131, 138, 138, 153, 170, 172, 180, 183, 189, 207, 210, 218, 220, 241, 247, 261, 264, 355, 366, 367, 394, 405, 421, 425, 451, 476, 492, 537], "ζ = 1": [24, 24, 35, 37, 41, 45, 52, 54, 55, 56, 65, 71, 75, 84, 86, 87, 87, 97, 112, 116, 119, 126, 135, 149, 168, 173, 183, 186, 193, 202, 219, 224, 231, 234, 236, 244, 281, 352, 366, 386, 390, 405, 414, 424, 447, 483, 537, 548]}, "(0, 0, ζ)": {"ζ = 0": [0, 0, 0, 26, 27, 39, 42, 47, 50, 67, 68, 72, 73, 74, 77, 83, 89, 91, 110, 112, 133, 137, 142, 145, 169, 178, 181, 182, 200, 211, 211, 214, 228, 243, 257, 278, 284, 356, 358, 363, 392, 410, 411, 439, 443, 480, 524, 537], "ζ = 1/4*": [21, 23, 30, 32, 36, 38, 42, 52, 53, 58, 71, 71, 73, 75, 81, 82, 89, 90, 112, 125, 133, 136, 139, 152, 170, 182, 187, 187, 197, 208, 212, 219, 232, 242, 247, 275, 285, 339, 357, 357, 390, 404, 418, 434, 453, 486, 525, 539], "ζ = 1/2": [29, 29, 34, 34, 40, 40, 53, 53, 57, 57, 69, 69, 74, 74, 84, 84, 88, 88, 114, 114, 133, 133, 154, 154, 181, 181, 195, 195, 208, 208, 216, 216, 235, 235, 253, 253, 299, 299, 356, 356, 397, 397, 426, 426, 474, 474, 535, 535]}}, "density_of_states": {"bin_width_cm-1": 40, "percent_of_modes": [9, 19, 12, 9, 10, 10, 7, 1, 3, 5, 6, 3, 2, 3], "percent_imaginary": 1.1}, "mean_frequency_cm-1": null, "zero_point_energy_meV_per_atom": null, "vibrational_entropy_J_per_K_mol_atoms": null, "isochoric_heat_capacity_J_per_K_mol_atoms": null}, "structure": {"cell": {"a": 14.3, "b": 5.981, "c": 8.263, "beta": 124.32}, "sites": [["Sc", "4a", 0, 0, 0], ["In", "8f", 0.1914, 0.4986, 0.3573], ["F", "4e", 0, 0.0135, 0.25], ["F", "8f", 0.0907, 0.2813, 0.0781], ["F", "8f", 0.1464, 0.1755, 0.6461]], "relaxed_in": "r²SCAN", "starting_structure": "a calculated one from the Alexandria database"}, "ground_state": {"method": "r²SCAN", "program": "our DFT code", "energy_above_hull_meV_per_atom": 55, "magnetic_order": "none"}, "notes_on_the_results": {"notes": ["The force constants are from frozen waves at 6 distinct wavevectors, on a superlattice that is at least 11 Å across. One more wave was calculated, where the interpolation was imaginary. 6 further waves were calculated apart, and the interpolation doesn't use them.", "There are imaginary modes at 6 of the 13 wavevectors that were calculated. The lowest calculated mode is 23i cm⁻¹ at q = (1/3, 1/3, −1/3). It has 70% of its kinetic energy on F and 25% on In. F moves furthest. So the crystal would probably distort at 0 K, unless zero-point motion prevents it. Heat can make such a structure stable, which harmonic phonons can't show.", "The sums over the modes don't count as values, since they need every mode to be real. With every imaginary mode, which is 1.2% of all, taken as a real one of the same size, the sums over the zone give a mean frequency of 194 cm⁻¹, a zero-point energy of 36.1 meV per atom, and at 298 K an entropy of 36.6 and a heat capacity of 22.5 J/(K·mol of atoms).", "The dispersion's lines are in the reciprocal axes of the conventional cell, and run from Γ up to the wave that doubles the primitive cell. A point with * is interpolated, which is least sure for the lowest branches, and can make a real mode imaginary. At ζ = 0 the longitudinal modes have their shift for that direction. Here the interpolation may well make the lowest modes too soft."]}, "run_times": {"this_property": ["Our DFT code, r²SCAN single point, 297 runs: from 10 s (16 atoms, 128 k-points) to 1.7 min (64 atoms, 3×3×3 k-mesh) on 16 vCPUs (AMD EPYC), summing to 3.8 h.", "Our DFT code, r²SCAN single point, 3 runs (16 atoms): from 22 s to 31 s (both of those: 108 k-points) on 4 vCPUs (AMD EPYC), summing to 82 s.", "Our DFT code, r²SCAN DFPT permittivity and Born charges with their ground state (16 atoms, 60 k-points, further k-points of its own for the field's response): 22 s on 16 vCPUs (AMD EPYC).", "phonopy, phonon spectrum and thermal properties from given force constants (16 atoms): 20 s on 4 vCPUs (Intel Xeon).", "phonopy, phonon density of states from given force constants (16 atoms): 8 s on 4 vCPUs (Intel Xeon).", "phonopy, phonon dispersion from given force constants (16 atoms): 1 s on 4 vCPUs (Intel Xeon).", "Together these used 62 vCPU-hours."]}}